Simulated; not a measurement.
{"material": "amorphous Al₂O₃ on 4H-SiC", "family": "amorphous insulators on GaN and silicon carbide", "design": {"channel": "4H-SiC", "host": "Al", "guest": null, "share": 0.5, "nitrogen": 0}, "what": "one periodic stack of amorphous Al₂O₃ and 4H-SiC(0001), with two interfaces", "formula": "Al46C120H24O81Si120", "method": "Quenched from the melt with the learned potential PET-MAD, and partly relaxed in r²SCAN with the channel's inner planes held. The barriers use this stack's line-up, HSE06 edges for the channel, and dielectric-dependent PBE0 edges for the vibrating glass. The channel is two mirrored halves, whose backs are capped with hydrogen and face each other across a gap.", "check_against_measurements": {"summary": "Barriers for holes were compared with 18 photoemission values from three groups, mostly of simple oxides on GaN. A change of insulator within one group's values was 0.63 eV off, against 1.03 eV for predicting no change, but among the metal oxides alone it was hardly better than predicting no change. Barriers for electrons failed the same check (1.6 eV off, no better than no change), and oxynitrides, the interface's own dipole and the other properties are unchecked.", "properties": {"barrier for holes": {"bar": "missed, with an error in a change of 0.63 eV, where 0.5 was allowed and predicting no change gives 1.03", "least_change_taken_as_resolved": "0.65 eV"}}, "failed": {"barrier for electrons": "an error in a change of 1.63 eV, against a bar of 0.50 and 1.60 for predicting no change"}}, "caveats": ["The hybrid's gaps of these glasses can miss those of real films by about 2 eV either way. Silica's is 9.9 eV against a measured 8.9 (Afanas'ev and Stesmans, 2000), and MgO's barriers on GaN are 2.3 eV for holes and 0.1 for electrons, against a measured 1.2 and 2.8 (Supardan and colleagues, 2019)."], "caution": "Some of these results are doubtful; see the notes after them.", "against_photoemission": "In this design's mean, the insulator's conduction edge over the channel's valence edge is 1.18 eV below one group's measured value, and the barrier for holes is 1.21 eV above one group's measured value.", "quench_ps": 13.8, "barriers_ev": {"electrons": null, "holes": null}, "r2scan_gap_at_one_k_point_ev": 2.385, "largest_force_left_ev_angstrom": 0.079, "structure_from_learned_potential": {"lattice_angstrom": [[9.228, 5.328, 0.0], [-9.228, 5.328, 0.0], [0.0, 0.0, 44.511]], "sites_fractional": [["Si", 0.9945, 0.5006, 0.616], ["Si", 0.1668, 0.8376, 0.6165], ["Si", 0.003, 0.0086, 0.6154], ["Si", 0.1636, 0.3388, 0.6146], ["Si", 0.332, 0.6685, 0.617], ["Si", 0.336, 0.1693, 0.616], ["Si", 0.4926, 0.497, 0.6168], ["Si", 0.6576, 0.8308, 0.6174], ["Si", 0.4966, 0.0001, 0.6166], ["Si", 0.6667, 0.3449, 0.6166], ["Si", 0.835, 0.6751, 0.6148], ["Si", 0.831, 0.1694, 0.6149], ["C", 0.1649, 0.669, 0.6031], ["C", 0.332, 0.0018, 0.6018], ["C", 0.1689, 0.1725, 0.6019], ["C", 0.3311, 0.5035, 0.6016], ["C", 0.4961, 0.835, 0.6016], ["C", 0.4981, 0.3352, 0.6013], ["C", 0.6626, 0.6661, 0.6027], ["C", 0.8307, 0.9993, 0.6027], ["C", 0.6632, 0.1716, 0.6031], ["C", 0.8326, 0.5063, 0.6011], ["C", 0.0019, 0.8404, 0.6018], ["C", 0.9972, 0.3358, 0.6007], ["Si", 0.1666, 0.6672, 0.5599], ["Si", 0.3333, 0.0001, 0.5593], ["Si", 0.1672, 0.1677, 0.5591], ["Si", 0.3332, 0.501, 0.5593], ["Si", 0.4991, 0.8334, 0.5594], ["Si", 0.4998, 0.3336, 0.5592], ["Si", 0.6654, 0.6662, 0.5598], ["Si", 0.8325, 0.9992, 0.5596], ["Si", 0.6656, 0.1676, 0.5598], ["Si", 0.8329, 0.5008, 0.5591], ["Si", 0.0005, 0.8346, 0.5591], ["Si", 0.9995, 0.3339, 0.5588], ["C", 0.1667, 0.5, 0.5451], ["C", 0.3333, 0.8333, 0.5451], ["C", 0.1667, 1.0, 0.5451], ["C", 0.3333, 0.3333, 0.5451], ["C", 0.5, 0.6667, 0.5451], ["C", 0.5, 0.1667, 0.5451], ["C", 0.6667, 0.5, 0.5451], ["C", 0.8333, 0.8333, 0.5451], ["C", 0.6667, 1.0, 0.5451], ["C", 0.8333, 0.3333, 0.5451], ["C", 0.0, 0.6667, 0.5451], ["C", 0.0, 0.1667, 0.5451], ["Si", 0.1667, 0.5, 0.5025], ["Si", 0.3333, 0.8333, 0.5025], ["Si", 0.1667, 1.0, 0.5025], ["Si", 0.3333, 0.3333, 0.5025], ["Si", 0.5, 0.6667, 0.5025], ["Si", 0.5, 0.1667, 0.5025], ["Si", 0.6667, 0.5, 0.5025], ["Si", 0.8333, 0.8333, 0.5025], ["Si", 0.6667, 1.0, 0.5025], ["Si", 0.8333, 0.3333, 0.5025], ["Si", 0.0, 0.6667, 0.5025], ["Si", 0.0, 0.1667, 0.5025], ["C", 0.1667, 0.6667, 0.4884], ["C", 0.3333, 0.0, 0.4884], ["C", 0.1667, 0.1667, 0.4884], ["C", 0.3333, 0.5, 0.4884], ["C", 0.5, 0.8333, 0.4884], ["C", 0.5, 0.3333, 0.4884], ["C", 0.6667, 0.6667, 0.4884], ["C", 0.8333, 0.0, 0.4884], ["C", 0.6667, 0.1667, 0.4884], ["C", 0.8333, 0.5, 0.4884], ["C", 0.0, 0.8333, 0.4884], ["C", 0.0, 0.3333, 0.4884], ["Si", 0.1667, 0.6667, 0.446], ["Si", 0.3333, 0.0, 0.446], ["Si", 0.1667, 0.1667, 0.446], ["Si", 0.3333, 0.5, 0.446], ["Si", 0.5, 0.8333, 0.446], ["Si", 0.5, 0.3333, 0.446], ["Si", 0.6667, 0.6667, 0.446], ["Si", 0.8333, 0.0, 0.446], ["Si", 0.6667, 0.1667, 0.446], ["Si", 0.8333, 0.5, 0.446], ["Si", 0.0, 0.8333, 0.446], ["Si", 0.0, 0.3333, 0.446], ["C", 1.0, 0.5, 0.4319], ["C", 0.1667, 0.8333, 0.4319], ["C", 0.0, 0.0, 0.4319], ["C", 0.1667, 0.3333, 0.4319], ["C", 0.3333, 0.6667, 0.4319], ["C", 0.3333, 0.1667, 0.4319], ["C", 0.5, 0.5, 0.4319], ["C", 0.6667, 0.8333, 0.4319], ["C", 0.5, 1.0, 0.4319], ["C", 0.6667, 0.3333, 0.4319], ["C", 0.8333, 0.6667, 0.4319], ["C", 0.8333, 0.1667, 0.4319], ["Si", 1.0, 0.5, 0.3894], ["Si", 0.1667, 0.8333, 0.3894], ["Si", 0.0, 0.0, 0.3894], ["Si", 0.1667, 0.3333, 0.3894], ["Si", 0.3333, 0.6667, 0.3894], ["Si", 0.3333, 0.1667, 0.3894], ["Si", 0.5, 0.5, 0.3894], ["Si", 0.6667, 0.8333, 0.3894], ["Si", 0.5, 1.0, 0.3894], ["Si", 0.6667, 0.3333, 0.3894], ["Si", 0.8333, 0.6667, 0.3894], ["Si", 0.8333, 0.1667, 0.3894], ["C", 0.1667, 0.6667, 0.3752], ["C", 0.3333, 0.0, 0.3752], ["C", 0.1667, 0.1667, 0.3752], ["C", 0.3333, 0.5, 0.3752], ["C", 0.5, 0.8333, 0.3752], ["C", 0.5, 0.3333, 0.3752], ["C", 0.6667, 0.6667, 0.3752], ["C", 0.8333, 0.0, 0.3752], ["C", 0.6667, 0.1667, 0.3752], ["C", 0.8333, 0.5, 0.3752], ["C", 0.0, 0.8333, 0.3752], ["C", 0.0, 0.3333, 0.3752], ["H", 0.1667, 0.6667, 0.3512], ["H", 0.3333, 0.0, 0.3512], ["H", 0.1667, 0.1667, 0.3512], ["H", 0.3333, 0.5, 0.3512], ["H", 0.5, 0.8333, 0.3512], ["H", 0.5, 0.3333, 0.3512], ["H", 0.6667, 0.6667, 0.3512], ["H", 0.8333, 0.0, 0.3512], ["H", 0.6667, 0.1667, 0.3512], ["H", 0.8333, 0.5, 0.3512], ["H", 0.0, 0.8333, 0.3512], ["H", 0.0, 0.3333, 0.3512], ["Si", 0.002, 0.5029, 0.0005], ["Si", 0.1698, 0.8381, 0.0006], ["Si", 0.9995, 0.9981, 0.9983], ["Si", 0.1675, 0.3374, 0.0002], ["Si", 0.3355, 0.6727, 0.0004], ["Si", 0.3337, 0.1743, 0.9992], ["Si", 0.5047, 0.5031, 0.0016], ["Si", 0.6712, 0.8415, 0.9986], ["Si", 0.5023, 0.0036, 0.0008], ["Si", 0.6708, 0.3386, 0.9994], ["Si", 0.8351, 0.6699, 0.0013], ["Si", 0.8391, 0.1695, 0.999], ["C", 0.1679, 0.67, 0.0143], ["C", 0.3347, 0.0058, 0.0139], ["C", 0.1638, 0.1673, 0.0134], ["C", 0.3364, 0.5041, 0.0137], ["C", 0.5027, 0.8362, 0.0143], ["C", 0.5035, 0.3358, 0.0146], ["C", 0.6689, 0.6719, 0.014], ["C", 0.8379, 0.0043, 0.0136], ["C", 0.672, 0.1713, 0.0127], ["C", 0.8357, 0.5033, 0.0145], ["C", 0.0022, 0.8358, 0.0139], ["C", 0.0015, 0.3362, 0.0142], ["Si", 0.1668, 0.6673, 0.0567], ["Si", 0.3334, 0.0012, 0.0564], ["Si", 0.1655, 0.1662, 0.0561], ["Si", 0.3339, 0.5008, 0.0565], ["Si", 0.5006, 0.8335, 0.0565], ["Si", 0.5007, 0.3333, 0.0567], ["Si", 0.6668, 0.6677, 0.0566], ["Si", 0.8345, 0.0011, 0.0562], ["Si", 0.6679, 0.1677, 0.0561], ["Si", 0.8335, 0.5003, 0.0567], ["Si", 0.0006, 0.8341, 0.0566], ["Si", 0.9999, 0.3332, 0.0566], ["C", 0.1667, 0.5, 0.0706], ["C", 0.3333, 0.8333, 0.0706], ["C", 0.1667, 1.0, 0.0706], ["C", 0.3333, 0.3333, 0.0706], ["C", 0.5, 0.6667, 0.0706], ["C", 0.5, 0.1667, 0.0706], ["C", 0.6667, 0.5, 0.0706], ["C", 0.8333, 0.8333, 0.0706], ["C", 0.6667, 1.0, 0.0706], ["C", 0.8333, 0.3333, 0.0706], ["C", 0.0, 0.6667, 0.0706], ["C", 0.0, 0.1667, 0.0706], ["Si", 0.1667, 0.5, 0.1131], ["Si", 0.3333, 0.8333, 0.1131], ["Si", 0.1667, 1.0, 0.1131], ["Si", 0.3333, 0.3333, 0.1131], ["Si", 0.5, 0.6667, 0.1131], ["Si", 0.5, 0.1667, 0.1131], ["Si", 0.6667, 0.5, 0.1131], ["Si", 0.8333, 0.8333, 0.1131], ["Si", 0.6667, 1.0, 0.1131], ["Si", 0.8333, 0.3333, 0.1131], ["Si", 0.0, 0.6667, 0.1131], ["Si", 0.0, 0.1667, 0.1131], ["C", 0.1667, 0.6667, 0.1273], ["C", 0.3333, 0.0, 0.1273], ["C", 0.1667, 0.1667, 0.1273], ["C", 0.3333, 0.5, 0.1273], ["C", 0.5, 0.8333, 0.1273], ["C", 0.5, 0.3333, 0.1273], ["C", 0.6667, 0.6667, 0.1273], ["C", 0.8333, 0.0, 0.1273], ["C", 0.6667, 0.1667, 0.1273], ["C", 0.8333, 0.5, 0.1273], ["C", 0.0, 0.8333, 0.1273], ["C", 0.0, 0.3333, 0.1273], ["Si", 0.1667, 0.6667, 0.1697], ["Si", 0.3333, 0.0, 0.1697], ["Si", 0.1667, 0.1667, 0.1697], ["Si", 0.3333, 0.5, 0.1697], ["Si", 0.5, 0.8333, 0.1697], ["Si", 0.5, 0.3333, 0.1697], ["Si", 0.6667, 0.6667, 0.1697], ["Si", 0.8333, 0.0, 0.1697], ["Si", 0.6667, 0.1667, 0.1697], ["Si", 0.8333, 0.5, 0.1697], ["Si", 0.0, 0.8333, 0.1697], ["Si", 0.0, 0.3333, 0.1697], ["C", 1.0, 0.5, 0.1837], ["C", 0.1667, 0.8333, 0.1837], ["C", 0.0, 0.0, 0.1837], ["C", 0.1667, 0.3333, 0.1837], ["C", 0.3333, 0.6667, 0.1837], ["C", 0.3333, 0.1667, 0.1837], ["C", 0.5, 0.5, 0.1837], ["C", 0.6667, 0.8333, 0.1837], ["C", 0.5, 1.0, 0.1837], ["C", 0.6667, 0.3333, 0.1837], ["C", 0.8333, 0.6667, 0.1837], ["C", 0.8333, 0.1667, 0.1837], ["Si", 1.0, 0.5, 0.2263], ["Si", 0.1667, 0.8333, 0.2263], ["Si", 0.0, 0.0, 0.2263], ["Si", 0.1667, 0.3333, 0.2263], ["Si", 0.3333, 0.6667, 0.2263], ["Si", 0.3333, 0.1667, 0.2263], ["Si", 0.5, 0.5, 0.2263], ["Si", 0.6667, 0.8333, 0.2263], ["Si", 0.5, 1.0, 0.2263], ["Si", 0.6667, 0.3333, 0.2263], ["Si", 0.8333, 0.6667, 0.2263], ["Si", 0.8333, 0.1667, 0.2263], ["C", 0.1667, 0.6667, 0.2404], ["C", 0.3333, 0.0, 0.2404], ["C", 0.1667, 0.1667, 0.2404], ["C", 0.3333, 0.5, 0.2404], ["C", 0.5, 0.8333, 0.2404], ["C", 0.5, 0.3333, 0.2404], ["C", 0.6667, 0.6667, 0.2404], ["C", 0.8333, 0.0, 0.2404], ["C", 0.6667, 0.1667, 0.2404], ["C", 0.8333, 0.5, 0.2404], ["C", 0.0, 0.8333, 0.2404], ["C", 0.0, 0.3333, 0.2404], ["H", 0.1667, 0.6667, 0.2645], ["H", 0.3333, 0.0, 0.2645], ["H", 0.1667, 0.1667, 0.2645], ["H", 0.3333, 0.5, 0.2645], ["H", 0.5, 0.8333, 0.2645], ["H", 0.5, 0.3333, 0.2645], ["H", 0.6667, 0.6667, 0.2645], ["H", 0.8333, 0.0, 0.2645], ["H", 0.6667, 0.1667, 0.2645], ["H", 0.8333, 0.5, 0.2645], ["H", 0.0, 0.8333, 0.2645], ["H", 0.0, 0.3333, 0.2645], ["Al", 0.9791, 0.7467, 0.7845], ["O", 0.1368, 0.788, 0.8065], ["O", 0.9549, 0.1267, 0.7006], ["Al", 0.7483, 0.3754, 0.7864], ["O", 0.6019, 0.4747, 0.7022], ["O", 0.3975, 0.8921, 0.7042], ["O", 0.5885, 0.7504, 0.8179], ["O", 0.4786, 0.9828, 0.6537], ["O", 0.9783, 0.2794, 0.8549], ["Al", 0.257, 0.3466, 0.7684], ["O", 0.7935, 0.8294, 0.9106], ["O", 0.3314, 0.9964, 0.7577], ["Al", 0.4976, 0.8216, 0.6794], ["Al", 0.0484, 0.3195, 0.8165], ["Al", 0.6064, 0.5008, 0.7417], ["Al", 0.4583, 0.8047, 0.8034], ["O", 0.426, 0.991, 0.9104], ["O", 0.8523, 0.6975, 0.6523], ["O", 0.948, 0.1635, 0.7945], ["Al", 0.9361, 0.3877, 0.881], ["Al", 0.9767, 0.0217, 0.7753], ["Al", 0.9179, 0.708, 0.7294], ["Al", 0.7471, 0.54, 0.6754], ["O", 0.3228, 0.6664, 0.8286], ["O", 0.2415, 0.7301, 0.9154], ["O", 0.493, 0.9947, 0.965], ["Al", 0.0271, 0.8738, 0.6735], ["O", 0.5333, 0.6932, 0.8781], ["O", 0.1668, 0.8562, 0.6538], ["O", 0.8318, 0.6685, 0.964], ["O", 0.362, 0.1369, 0.8288], ["O", 0.44, 0.4844, 0.7567], ["O", 0.9751, 0.4919, 0.6516], ["Al", 0.6152, 0.109, 0.9003], ["O", 0.9167, 0.874, 0.8041], ["O", 0.8355, 0.1717, 0.6506], ["O", 0.4697, 0.4728, 0.653], ["Al", 0.2153, 0.5623, 0.9316], ["O", 0.611, 0.1292, 0.8627], ["Al", 0.0526, 0.5065, 0.7649], ["O", 0.224, 0.8298, 0.8563], ["O", 0.1512, 0.9551, 0.9099], ["O", 0.0298, 0.0245, 0.6536], ["O", 0.3242, 0.6875, 0.9634], ["O", 0.9945, 0.1112, 0.9086], ["O", 0.435, 0.7809, 0.7636], ["O", 0.1672, 0.1578, 0.7594], ["Al", 0.297, 0.2598, 0.8381], ["O", 0.1825, 0.989, 0.7008], ["Al", 0.286, 0.9448, 0.8231], ["Al", 0.7965, 0.135, 0.6871], ["Al", 0.3809, 0.6126, 0.7428], ["O", 0.9575, 0.5323, 0.8565], ["O", 0.6777, 0.9545, 0.7001], ["O", 0.8269, 0.0006, 0.7533], ["O", 0.6977, 0.0046, 0.9103], ["O", 0.3363, 0.2882, 0.9084], ["Al", 0.4452, 0.9408, 0.7421], ["O", 0.7809, 0.6717, 0.8535], ["O", 0.8561, 0.1746, 0.9608], ["O", 0.003, 0.492, 0.9637], ["Al", 0.8027, 0.5275, 0.8375], ["Al", 0.904, 0.3401, 0.9399], ["O", 0.8069, 0.951, 0.8567], ["O", 0.2062, 0.4812, 0.7584], ["Al", 0.4496, 0.6214, 0.8435], ["O", 0.6337, 0.3573, 0.7548], ["O", 0.6908, 0.8662, 0.963], ["Al", 0.7984, 0.6811, 0.8947], ["Al", 0.277, 0.5008, 0.6807], ["Al", 0.679, 0.8635, 0.888], ["Al", 0.2018, 0.0215, 0.7404], ["O", 0.3283, 0.2021, 0.9636], ["O", 0.7636, 0.6571, 0.7515], ["O", 0.4066, 0.4418, 0.8548], ["O", 0.5126, 0.4916, 0.9639], ["O", 0.6269, 0.0943, 0.7452], ["O", 0.8821, 0.3489, 0.7622], ["Al", 0.7925, 0.1501, 0.7694], ["Al", 0.0185, 0.8265, 0.9397], ["O", 0.0682, 0.4906, 0.8069], ["O", 0.6276, 0.8166, 0.6529], ["O", 0.2825, 0.3208, 0.6961], ["O", 0.7939, 0.2889, 0.7019], ["O", 0.3473, 0.1658, 0.6533], ["Al", 0.3548, 0.0128, 0.68], ["Al", 0.252, 0.8752, 0.8938], ["O", 0.4766, 0.1874, 0.7014], ["O", 0.1581, 0.341, 0.6517], ["O", 0.7841, 0.2907, 0.9075], ["O", 0.8948, 0.8313, 0.7035], ["Al", 0.9611, 0.459, 0.6897], ["O", 0.1439, 0.1462, 0.8615], ["Al", 0.1713, 0.1259, 0.902], ["O", 0.6327, 0.5255, 0.9085], ["Al", 0.828, 0.9473, 0.7152], ["O", 0.1716, 0.842, 0.9629], ["O", 0.653, 0.3641, 0.8255], ["O", 0.4236, 0.6465, 0.7052], ["Al", 0.9636, 0.1156, 0.8694], ["O", 0.2253, 0.328, 0.8094], ["O", 0.7069, 0.1945, 0.7999], ["Al", 0.4522, 0.4861, 0.8949], ["Al", 0.8331, 0.99, 0.9377], ["Al", 0.5726, 0.1634, 0.8276], ["O", 0.6874, 0.3627, 0.9623], ["O", 0.9827, 0.9682, 0.9604], ["Al", 0.1345, 0.6515, 0.8323], ["O", 0.1216, 0.4758, 0.7014], ["O", 0.9407, 0.6844, 0.9127], ["O", 0.4555, 0.9612, 0.814], ["O", 0.3489, 0.5156, 0.9216], ["Al", 0.4467, 0.3277, 0.6797], ["Al", 0.3524, 0.8615, 0.9443], ["Al", 0.3324, 0.3571, 0.9459], ["O", 0.181, 0.3558, 0.9635], ["Al", 0.6325, 0.242, 0.7242], ["O", 0.8954, 0.5803, 0.7005], ["Al", 0.1137, 0.1951, 0.678], ["Al", 0.6786, 0.512, 0.947], ["O", 0.8572, 0.5699, 0.8002], ["Al", 0.7754, 0.8133, 0.8298], ["O", 0.0264, 0.8885, 0.7554], ["O", 0.6661, 0.3802, 0.653], ["O", 0.0526, 0.4288, 0.9123], ["O", 0.0263, 0.6524, 0.7539], ["O", 0.3354, 0.6609, 0.6543]]}, "structure_after_r2scan": {"lattice_angstrom": [[9.228, 5.328, 0.0], [-9.228, 5.328, 0.0], [0.0, 0.0, 44.511]], "sites_fractional": [["Si", 0.9944, 0.4968, 0.6158], ["Si", 0.1673, 0.8341, 0.616], ["Si", 0.0029, 0.0043, 0.6153], ["Si", 0.1633, 0.3338, 0.6143], ["Si", 0.3324, 0.6653, 0.6167], ["Si", 0.3357, 0.1651, 0.6156], ["Si", 0.4912, 0.494, 0.6169], ["Si", 0.6581, 0.8278, 0.6169], ["Si", 0.4966, 0.9967, 0.6162], ["Si", 0.6653, 0.3409, 0.6161], ["Si", 0.8349, 0.6712, 0.6147], ["Si", 0.8315, 0.1661, 0.6149], ["C", 0.1647, 0.6656, 0.603], ["C", 0.3322, 0.9987, 0.6014], ["C", 0.1685, 0.1685, 0.6017], ["C", 0.3304, 0.5, 0.6014], ["C", 0.4966, 0.8323, 0.6013], ["C", 0.4973, 0.3327, 0.6013], ["C", 0.6627, 0.663, 0.6028], ["C", 0.831, 0.9966, 0.6026], ["C", 0.6637, 0.1689, 0.6031], ["C", 0.8324, 0.5029, 0.6012], ["C", 0.0015, 0.8367, 0.6017], ["C", 0.9974, 0.3326, 0.6008], ["Si", 0.1667, 0.6666, 0.5598], ["Si", 0.3333, 0.9996, 0.5592], ["Si", 0.1672, 0.167, 0.5591], ["Si", 0.3331, 0.5003, 0.5592], ["Si", 0.4991, 0.833, 0.5593], ["Si", 0.4995, 0.3333, 0.5592], ["Si", 0.6654, 0.6654, 0.5598], ["Si", 0.8327, 0.9987, 0.5596], ["Si", 0.6657, 0.1672, 0.5598], ["Si", 0.8328, 0.5002, 0.5591], ["Si", 0.0003, 0.834, 0.5591], ["Si", 0.9996, 0.3335, 0.5589], ["C", 0.1667, 0.5, 0.5451], ["C", 0.3333, 0.8333, 0.5451], ["C", 0.1667, 1.0, 0.5451], ["C", 0.3333, 0.3333, 0.5451], ["C", 0.5, 0.6667, 0.5451], ["C", 0.5, 0.1667, 0.5451], ["C", 0.6667, 0.5, 0.5451], ["C", 0.8333, 0.8333, 0.5451], ["C", 0.6667, 1.0, 0.5451], ["C", 0.8333, 0.3333, 0.5451], ["C", 0.0, 0.6667, 0.5451], ["C", 0.0, 0.1667, 0.5451], ["Si", 0.1667, 0.5, 0.5025], ["Si", 0.3333, 0.8333, 0.5025], ["Si", 0.1667, 1.0, 0.5025], ["Si", 0.3333, 0.3333, 0.5025], ["Si", 0.5, 0.6667, 0.5025], ["Si", 0.5, 0.1667, 0.5025], ["Si", 0.6667, 0.5, 0.5025], ["Si", 0.8333, 0.8333, 0.5025], ["Si", 0.6667, 1.0, 0.5025], ["Si", 0.8333, 0.3333, 0.5025], ["Si", 0.0, 0.6667, 0.5025], ["Si", 0.0, 0.1667, 0.5025], ["C", 0.1667, 0.6667, 0.4884], ["C", 0.3333, 0.0, 0.4884], ["C", 0.1667, 0.1667, 0.4884], ["C", 0.3333, 0.5, 0.4884], ["C", 0.5, 0.8333, 0.4884], ["C", 0.5, 0.3333, 0.4884], ["C", 0.6667, 0.6667, 0.4884], ["C", 0.8333, 0.0, 0.4884], ["C", 0.6667, 0.1667, 0.4884], ["C", 0.8333, 0.5, 0.4884], ["C", 0.0, 0.8333, 0.4884], ["C", 0.0, 0.3333, 0.4884], ["Si", 0.1667, 0.6667, 0.446], ["Si", 0.3333, 0.0, 0.446], ["Si", 0.1667, 0.1667, 0.446], ["Si", 0.3333, 0.5, 0.446], ["Si", 0.5, 0.8333, 0.446], ["Si", 0.5, 0.3333, 0.446], ["Si", 0.6667, 0.6667, 0.446], ["Si", 0.8333, 0.0, 0.446], ["Si", 0.6667, 0.1667, 0.446], ["Si", 0.8333, 0.5, 0.446], ["Si", 0.0, 0.8333, 0.446], ["Si", 0.0, 0.3333, 0.446], ["C", 1.0, 0.5, 0.4319], ["C", 0.1667, 0.8333, 0.4319], ["C", 0.0, 0.0, 0.4319], ["C", 0.1667, 0.3333, 0.4319], ["C", 0.3333, 0.6667, 0.4319], ["C", 0.3333, 0.1667, 0.4319], ["C", 0.5, 0.5, 0.4319], ["C", 0.6667, 0.8333, 0.4319], ["C", 0.5, 1.0, 0.4319], ["C", 0.6667, 0.3333, 0.4319], ["C", 0.8333, 0.6667, 0.4319], ["C", 0.8333, 0.1667, 0.4319], ["Si", 1.0, 0.5, 0.3894], ["Si", 0.1667, 0.8333, 0.3894], ["Si", 0.0, 0.0, 0.3894], ["Si", 0.1667, 0.3333, 0.3894], ["Si", 0.3333, 0.6667, 0.3894], ["Si", 0.3333, 0.1667, 0.3894], ["Si", 0.5, 0.5, 0.3894], ["Si", 0.6667, 0.8333, 0.3894], ["Si", 0.5, 1.0, 0.3894], ["Si", 0.6667, 0.3333, 0.3894], ["Si", 0.8333, 0.6667, 0.3894], ["Si", 0.8333, 0.1667, 0.3894], ["C", 0.1667, 0.6667, 0.3752], ["C", 0.3333, 0.0, 0.3752], ["C", 0.1667, 0.1667, 0.3752], ["C", 0.3333, 0.5, 0.3752], ["C", 0.5, 0.8333, 0.3752], ["C", 0.5, 0.3333, 0.3752], ["C", 0.6667, 0.6667, 0.3752], ["C", 0.8333, 0.0, 0.3752], ["C", 0.6667, 0.1667, 0.3752], ["C", 0.8333, 0.5, 0.3752], ["C", 0.0, 0.8333, 0.3752], ["C", 0.0, 0.3333, 0.3752], ["H", 0.1667, 0.6667, 0.3512], ["H", 0.3333, 0.0, 0.3512], ["H", 0.1667, 0.1667, 0.3512], ["H", 0.3333, 0.5, 0.3512], ["H", 0.5, 0.8333, 0.3512], ["H", 0.5, 0.3333, 0.3512], ["H", 0.6667, 0.6667, 0.3512], ["H", 0.8333, 0.0, 0.3512], ["H", 0.6667, 0.1667, 0.3512], ["H", 0.8333, 0.5, 0.3512], ["H", 0.0, 0.8333, 0.3512], ["H", 0.0, 0.3333, 0.3512], ["Si", 0.0023, 0.4991, 0.0003], ["Si", 0.1685, 0.8332, 0.0005], ["Si", 0.9985, 0.9937, 0.9981], ["Si", 0.1671, 0.3346, 0.0002], ["Si", 0.3355, 0.668, 0.0008], ["Si", 0.3327, 0.1698, 0.9991], ["Si", 0.5039, 0.4989, 0.0012], ["Si", 0.6702, 0.8374, 0.9986], ["Si", 0.5001, 0.9984, 0.0002], ["Si", 0.6713, 0.3343, 0.9994], ["Si", 0.8343, 0.6661, 0.0014], ["Si", 0.8377, 0.1651, 0.9988], ["C", 0.1677, 0.6664, 0.0144], ["C", 0.3337, 0.0021, 0.0137], ["C", 0.1631, 0.1642, 0.0131], ["C", 0.3364, 0.5004, 0.0138], ["C", 0.5024, 0.8329, 0.0143], ["C", 0.5034, 0.3322, 0.0143], ["C", 0.668, 0.6682, 0.0138], ["C", 0.8372, 0.0006, 0.0135], ["C", 0.6701, 0.1667, 0.0125], ["C", 0.8359, 0.5001, 0.0144], ["C", 0.0015, 0.8321, 0.0139], ["C", 0.0008, 0.3325, 0.0141], ["Si", 0.1665, 0.6666, 0.0567], ["Si", 0.3332, 0.0006, 0.0562], ["Si", 0.165, 0.1655, 0.056], ["Si", 0.3341, 0.5002, 0.0566], ["Si", 0.5006, 0.8329, 0.0564], ["Si", 0.5007, 0.3326, 0.0565], ["Si", 0.6664, 0.667, 0.0565], ["Si", 0.8345, 0.0006, 0.0561], ["Si", 0.6674, 0.1668, 0.056], ["Si", 0.8337, 0.4998, 0.0567], ["Si", 0.0004, 0.8334, 0.0566], ["Si", 0.9998, 0.3325, 0.0565], ["C", 0.1667, 0.5, 0.0706], ["C", 0.3333, 0.8333, 0.0706], ["C", 0.1667, 1.0, 0.0706], ["C", 0.3333, 0.3333, 0.0706], ["C", 0.5, 0.6667, 0.0706], ["C", 0.5, 0.1667, 0.0706], ["C", 0.6667, 0.5, 0.0706], ["C", 0.8333, 0.8333, 0.0706], ["C", 0.6667, 1.0, 0.0706], ["C", 0.8333, 0.3333, 0.0706], ["C", 0.0, 0.6667, 0.0706], ["C", 0.0, 0.1667, 0.0706], ["Si", 0.1667, 0.5, 0.1131], ["Si", 0.3333, 0.8333, 0.1131], ["Si", 0.1667, 1.0, 0.1131], ["Si", 0.3333, 0.3333, 0.1131], ["Si", 0.5, 0.6667, 0.1131], ["Si", 0.5, 0.1667, 0.1131], ["Si", 0.6667, 0.5, 0.1131], ["Si", 0.8333, 0.8333, 0.1131], ["Si", 0.6667, 1.0, 0.1131], ["Si", 0.8333, 0.3333, 0.1131], ["Si", 0.0, 0.6667, 0.1131], ["Si", 0.0, 0.1667, 0.1131], ["C", 0.1667, 0.6667, 0.1273], ["C", 0.3333, 0.0, 0.1273], ["C", 0.1667, 0.1667, 0.1273], ["C", 0.3333, 0.5, 0.1273], ["C", 0.5, 0.8333, 0.1273], ["C", 0.5, 0.3333, 0.1273], ["C", 0.6667, 0.6667, 0.1273], ["C", 0.8333, 0.0, 0.1273], ["C", 0.6667, 0.1667, 0.1273], ["C", 0.8333, 0.5, 0.1273], ["C", 0.0, 0.8333, 0.1273], ["C", 0.0, 0.3333, 0.1273], ["Si", 0.1667, 0.6667, 0.1697], ["Si", 0.3333, 0.0, 0.1697], ["Si", 0.1667, 0.1667, 0.1697], ["Si", 0.3333, 0.5, 0.1697], ["Si", 0.5, 0.8333, 0.1697], ["Si", 0.5, 0.3333, 0.1697], ["Si", 0.6667, 0.6667, 0.1697], ["Si", 0.8333, 0.0, 0.1697], ["Si", 0.6667, 0.1667, 0.1697], ["Si", 0.8333, 0.5, 0.1697], ["Si", 0.0, 0.8333, 0.1697], ["Si", 0.0, 0.3333, 0.1697], ["C", 1.0, 0.5, 0.1837], ["C", 0.1667, 0.8333, 0.1837], ["C", 0.0, 0.0, 0.1837], ["C", 0.1667, 0.3333, 0.1837], ["C", 0.3333, 0.6667, 0.1837], ["C", 0.3333, 0.1667, 0.1837], ["C", 0.5, 0.5, 0.1837], ["C", 0.6667, 0.8333, 0.1837], ["C", 0.5, 1.0, 0.1837], ["C", 0.6667, 0.3333, 0.1837], ["C", 0.8333, 0.6667, 0.1837], ["C", 0.8333, 0.1667, 0.1837], ["Si", 1.0, 0.5, 0.2263], ["Si", 0.1667, 0.8333, 0.2263], ["Si", 0.0, 0.0, 0.2263], ["Si", 0.1667, 0.3333, 0.2263], ["Si", 0.3333, 0.6667, 0.2263], ["Si", 0.3333, 0.1667, 0.2263], ["Si", 0.5, 0.5, 0.2263], ["Si", 0.6667, 0.8333, 0.2263], ["Si", 0.5, 1.0, 0.2263], ["Si", 0.6667, 0.3333, 0.2263], ["Si", 0.8333, 0.6667, 0.2263], ["Si", 0.8333, 0.1667, 0.2263], ["C", 0.1667, 0.6667, 0.2404], ["C", 0.3333, 0.0, 0.2404], ["C", 0.1667, 0.1667, 0.2404], ["C", 0.3333, 0.5, 0.2404], ["C", 0.5, 0.8333, 0.2404], ["C", 0.5, 0.3333, 0.2404], ["C", 0.6667, 0.6667, 0.2404], ["C", 0.8333, 0.0, 0.2404], ["C", 0.6667, 0.1667, 0.2404], ["C", 0.8333, 0.5, 0.2404], ["C", 0.0, 0.8333, 0.2404], ["C", 0.0, 0.3333, 0.2404], ["H", 0.1667, 0.6667, 0.2645], ["H", 0.3333, 0.0, 0.2645], ["H", 0.1667, 0.1667, 0.2645], ["H", 0.3333, 0.5, 0.2645], ["H", 0.5, 0.8333, 0.2645], ["H", 0.5, 0.3333, 0.2645], ["H", 0.6667, 0.6667, 0.2645], ["H", 0.8333, 0.0, 0.2645], ["H", 0.6667, 0.1667, 0.2645], ["H", 0.8333, 0.5, 0.2645], ["H", 0.0, 0.8333, 0.2645], ["H", 0.0, 0.3333, 0.2645], ["Al", 0.9699, 0.7209, 0.7843], ["O", 0.1282, 0.7647, 0.807], ["O", 0.9598, 0.1165, 0.7004], ["Al", 0.744, 0.3502, 0.7864], ["O", 0.6099, 0.4674, 0.7019], ["O", 0.3991, 0.8794, 0.7034], ["O", 0.5836, 0.7269, 0.8171], ["O", 0.4788, 0.977, 0.6531], ["O", 0.9732, 0.2576, 0.8551], ["Al", 0.2573, 0.3286, 0.7681], ["O", 0.7872, 0.8093, 0.9102], ["O", 0.334, 0.9817, 0.757], ["Al", 0.4995, 0.8114, 0.6789], ["Al", 0.0451, 0.2969, 0.8167], ["Al", 0.6105, 0.4869, 0.7417], ["Al", 0.4529, 0.782, 0.8027], ["O", 0.4174, 0.9681, 0.9098], ["O", 0.8554, 0.6904, 0.6523], ["O", 0.9448, 0.1399, 0.7951], ["Al", 0.9287, 0.3642, 0.8811], ["Al", 0.9754, 0.0007, 0.7754], ["Al", 0.9243, 0.697, 0.7294], ["Al", 0.7574, 0.5321, 0.6754], ["O", 0.3182, 0.644, 0.8279], ["O", 0.2314, 0.7077, 0.9165], ["O", 0.4864, 0.9832, 0.9645], ["Al", 0.0296, 0.8652, 0.6732], ["O", 0.5284, 0.6723, 0.8773], ["O", 0.1694, 0.8505, 0.6533], ["O", 0.8309, 0.6623, 0.9639], ["O", 0.3535, 0.1115, 0.8289], ["O", 0.4401, 0.4668, 0.7558], ["O", 0.9721, 0.4844, 0.6515], ["Al", 0.6069, 0.087, 0.9001], ["O", 0.9104, 0.8501, 0.8035], ["O", 0.8384, 0.1663, 0.6506], ["O", 0.4598, 0.4665, 0.6534], ["Al", 0.2038, 0.5385, 0.9338], ["O", 0.6042, 0.0999, 0.8622], ["Al", 0.0502, 0.4856, 0.7656], ["O", 0.2184, 0.8026, 0.8567], ["O", 0.1416, 0.9333, 0.9094], ["O", 0.0323, 0.0168, 0.6534], ["O", 0.3241, 0.6757, 0.9638], ["O", 0.9875, 0.09, 0.9084], ["O", 0.4331, 0.7623, 0.7627], ["O", 0.1659, 0.1392, 0.7594], ["Al", 0.2921, 0.2368, 0.838], ["O", 0.1854, 0.9769, 0.7008], ["Al", 0.2787, 0.9196, 0.8238], ["Al", 0.8029, 0.1271, 0.687], ["Al", 0.3776, 0.5935, 0.7415], ["O", 0.95, 0.5077, 0.8564], ["O", 0.6831, 0.9461, 0.6993], ["O", 0.8284, 0.9832, 0.7528], ["O", 0.6927, 0.9855, 0.9099], ["O", 0.3292, 0.2711, 0.9082], ["Al", 0.4462, 0.9249, 0.7415], ["O", 0.775, 0.6483, 0.853], ["O", 0.8518, 0.1694, 0.9609], ["O", 0.0045, 0.4856, 0.9634], ["Al", 0.7948, 0.5015, 0.8375], ["Al", 0.8895, 0.3319, 0.9402], ["O", 0.801, 0.9277, 0.8563], ["O", 0.205, 0.4621, 0.7583], ["Al", 0.4446, 0.599, 0.8427], ["O", 0.6346, 0.3404, 0.7544], ["O", 0.689, 0.8578, 0.9629], ["Al", 0.7926, 0.6618, 0.8941], ["Al", 0.2927, 0.4914, 0.6786], ["Al", 0.6721, 0.8431, 0.8878], ["Al", 0.2026, 0.0051, 0.7405], ["O", 0.3257, 0.1946, 0.9635], ["O", 0.7701, 0.6408, 0.7521], ["O", 0.4026, 0.4201, 0.8545], ["O", 0.5119, 0.484, 0.9635], ["O", 0.6282, 0.0778, 0.7443], ["O", 0.8809, 0.3267, 0.7626], ["Al", 0.7912, 0.1285, 0.7692], ["Al", 0.0095, 0.8077, 0.9399], ["O", 0.0643, 0.4676, 0.8071], ["O", 0.6286, 0.81, 0.6523], ["O", 0.2895, 0.3098, 0.6958], ["O", 0.801, 0.2816, 0.7018], ["O", 0.3497, 0.16, 0.6529], ["Al", 0.3567, 0.0029, 0.6795], ["Al", 0.2411, 0.849, 0.8942], ["O", 0.4833, 0.1775, 0.7003], ["O", 0.1606, 0.3316, 0.6515], ["O", 0.7729, 0.2713, 0.9069], ["O", 0.8984, 0.8201, 0.7036], ["Al", 0.9725, 0.4521, 0.6894], ["O", 0.1381, 0.125, 0.8614], ["Al", 0.1653, 0.1067, 0.9023], ["O", 0.6269, 0.5071, 0.9082], ["Al", 0.8311, 0.936, 0.7145], ["O", 0.1664, 0.8302, 0.9628], ["O", 0.6474, 0.3364, 0.8254], ["O", 0.4318, 0.6364, 0.7044], ["Al", 0.957, 0.0925, 0.8691], ["O", 0.2229, 0.307, 0.8091], ["O", 0.7006, 0.1679, 0.7992], ["Al", 0.4464, 0.4688, 0.8944], ["Al", 0.8298, 0.9746, 0.9372], ["Al", 0.5674, 0.1353, 0.8272], ["O", 0.6929, 0.3574, 0.9619], ["O", 0.9797, 0.959, 0.9603], ["Al", 0.1285, 0.6281, 0.8323], ["O", 0.1343, 0.4677, 0.6997], ["O", 0.9314, 0.6628, 0.9131], ["O", 0.4478, 0.9367, 0.8136], ["O", 0.3416, 0.4996, 0.9206], ["Al", 0.4556, 0.3201, 0.6787], ["Al", 0.3468, 0.8438, 0.9444], ["Al", 0.3294, 0.3471, 0.9454], ["O", 0.1825, 0.3556, 0.9633], ["Al", 0.6366, 0.2278, 0.7237], ["O", 0.9058, 0.5734, 0.7002], ["Al", 0.1201, 0.1878, 0.6779], ["Al", 0.6777, 0.5041, 0.9467], ["O", 0.8505, 0.5436, 0.8003], ["Al", 0.77, 0.7903, 0.8294], ["O", 0.0286, 0.8695, 0.7555], ["O", 0.6598, 0.3754, 0.6526], ["O", 0.0411, 0.4092, 0.9129], ["O", 0.025, 0.6312, 0.7542], ["O", 0.3392, 0.6562, 0.6539]]}, "definitions": "The barrier for holes is the channel's valence edge less the insulator's, and that for electrons is the insulator's conduction edge less the channel's. By our own rule, the glass's valence edge passes over one filled level for every 20 anions, which in oxides usually puts it 0.2 to 0.7 eV under the highest, and with nitrogen can put it further. Its conduction edge passes over up to as many empty levels that are spread over fewer than ten atoms.", "notes_on_the_results": {"known_limit": "Against 12 measured cases on GaN and SiC, ten of this method's conduction edges were within about 0.8 eV, as often high as low. MgO's was about 3 eV too low, and that of an oxide of Al and Ti 1.5 eV too high. So a change in the barrier for electrons between insulators was no better than predicting none. ", "why_null": "The main method's barriers for electrons are left null, as their mean misses the measurements on this pair by over 1 eV. The main method's barriers for holes are left null, as their mean misses the measurements on this pair by over 1 eV."}, "run_times": ["r²SCAN and HSE06 on the channel's crystal (8 atoms): 8 s on 16 vCPUs (Intel Xeon).", "melt, quench and vibrations of the glass with PET-MAD, 6 runs (125 atoms): 1,840 to 2,189 s each on 4 vCPUs (Intel Xeon).", "r²SCAN relaxation of the glass in the DFT code, 6 runs (125 atoms): 111 to 282 s each on 16 vCPUs (AMD EPYC, Intel Xeon).", "levels of the glass in the DFT code, once with HSE06 and twice with dielectric-dependent PBE0, 6 runs (125 atoms): 141 to 354 s each on 16 vCPUs (AMD EPYC, Intel Xeon).", "melt and quench of the insulator on the channel with PET-MAD, 10 runs (295 atoms): 689 to 2,245 s each on 16 vCPUs (AMD EPYC, Intel Xeon).", "r²SCAN relaxation of the stack in the DFT code, 10 runs (391 atoms): 114 to 280 s each on 16 vCPUs (AMD EPYC, Intel Xeon)."]}